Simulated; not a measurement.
{"material": "amorphous Si₀.₉Al₀.₁O₁.₉₅ on SiGe₃", "family": "amorphous insulators on silicon, germanium and other cubic channels", "design": {"channel": "SiGe3", "host": "Si", "guest": "Al", "share": 0.1, "nitrogen": 0}, "what": "one periodic stack of amorphous Si₀.₉Al₀.₁O₁.₉₅ and SiGe₃(001), with two interfaces", "formula": "Al4Ge64O102Si64", "method": "A stack is periodic, with two abrupt interfaces on SiGe₃(001), and has no native oxide, interlayer, hydrogen or fixed charge. The insulator has just enough extra anions to take the electrons of the faces' cut bonds. The channel is an unstrained, ordered cell of eight atoms, and not a random alloy. The insulator was melted and quenched between the faces by the learned potential PET-MAD, with every mass set to 25 u, under restraints that keep the channel whole, its back bonds free of anions, the anions apart and the film unpolarised. Then r²SCAN relaxed it for up to about eight steps at one k-point, with the channel's inner planes held, and lined up the two sides by the potentials at their atoms. The insulator's edges are medians over 6 cells of the glass alone, which PET-MAD quenched and r²SCAN relaxed. They are from PBE0 with 1/ε∞ of exact exchange, in one snapshot of PET-MAD's zero-point and 300 K vibrations. The channel's edges are HSE06's at r²SCAN's lattice, with the valence edge raised as spin–orbit coupling raises r²SCAN's. The code is our DFT code, but for the channel's lattice and spin–orbit shift and the glass's ε∞, which are VASP's.", "check_against_measurements": {"summary": "This method failed its check, against internal photoemission from one group on 12 channels and photoemission from seven groups on silicon. Between channels, a change in the insulator's conduction edge over the channel's valence edge was 0.68 eV off (root mean square), where 0.5 was allowed and predicting no change gives 0.70. A change of insulator was 0.69 eV off for electrons, against 0.64, and 0.87 for holes, against 0.92. Without silica, both were about twice as far off as predicting no change. Against internal photoemission, the conduction edges of insulators other than silica lay 0.5 eV too low on silicon, on average, and 0.5 eV too high on germanium. Barriers for holes were 0.7 eV too high on average, and Al₂O₃'s and HfO₂'s on silicon 0.9 to 2.3 eV too high. Nine of the alloy channels weren't compared, SiGe among them. The channel's gap, which the barrier for electrons subtracts, is unchecked, as are the density, the permittivity and the bonds.", "properties": {}}, "caveats": ["The potential feels no long-range field, and it sets where the ions near the interface end up, and so the interface's dipole. Melting eight pairs again in r²SCAN moved their mean barriers by up to 0.7 eV, and the standard errors leave that out.", "A stack has a gap if r²SCAN gives it over 0.3 eV at its one k-point. The others are averaged in, and the mean is unsound if they are the majority.", "By our own rule, a cell is partly crystallised if its cations' strongest Bragg peak is over half a perfect crystal's. Glassy ones have 0.15 to 0.4 of it, and some lie between.", "The hybrid's gaps of these glasses can miss those of real films by about 2 eV either way. Silica's is 9.9 eV against a measured 8.9 (Afanas'ev and Stesmans, 2000)."], "this_stack": {"electron_barrier_ev": 4.121, "hole_barrier_ev": 4.38, "r2scan_gap_at_one_k_point_ev": 0.025}, "mean_of_all_stacks": {"electron_barrier_ev": 4.417, "hole_barrier_ev": 4.084, "percent_with_a_gap": 60.0}, "partly_crystallised": false, "strongest_bragg_peak_of_the_cations": 0.227, "mean_atom_of_the_channel_faces": {"bonds_to_insulator_anions": 2.0, "bonds_to_insulator_cations": 0.062, "bonds_along_the_face": 0.125, "share_with_under_four_bonds": 0.0}, "largest_force_left_ev_angstrom": 0.038, "quench_ps": 13.8, "structure_from_learned_potential": {"lattice_angstrom": [[11.229, 0.0, 0.0], [0.0, 11.229, 0.0], [0.0, 0.0, 31.528]], "sites_fractional": [["Ge", 0.0034, 0.0332, 0.4458], ["Ge", 0.2274, 0.2355, 0.4438], ["Ge", 0.9707, 0.4821, 0.4439], ["Ge", 0.2664, 0.7785, 0.4388], ["Ge", 0.46, 0.9909, 0.4651], ["Ge", 0.7717, 0.2641, 0.4448], ["Ge", 0.5065, 0.5229, 0.4432], ["Ge", 0.7267, 0.7428, 0.4348], ["Ge", 0.3752, 0.118, 0.4038], ["Ge", 0.3806, 0.6395, 0.3957], ["Ge", 0.8723, 0.1316, 0.3959], ["Ge", 0.8649, 0.616, 0.3961], ["Si", 0.1261, 0.3855, 0.4019], ["Si", 0.114, 0.8842, 0.4021], ["Si", 0.6267, 0.3796, 0.4034], ["Si", 0.6118, 0.8987, 0.4027], ["Si", 0.2461, 0.9989, 0.358], ["Si", 0.2519, 0.5037, 0.3576], ["Si", 0.7473, 0.9992, 0.3567], ["Si", 0.7428, 0.492, 0.3548], ["Ge", 0.0069, 0.2575, 0.3559], ["Ge", 0.9988, 0.7508, 0.3576], ["Ge", 0.5009, 0.2504, 0.3597], ["Ge", 0.5116, 0.7623, 0.3549], ["Ge", 0.1264, 0.1236, 0.3116], ["Ge", 0.3736, 0.3764, 0.3116], ["Ge", 0.1264, 0.6236, 0.3116], ["Ge", 0.3736, 0.8764, 0.3116], ["Ge", 0.6264, 0.1236, 0.3116], ["Ge", 0.8736, 0.3764, 0.3116], ["Ge", 0.6264, 0.6236, 0.3116], ["Ge", 0.8736, 0.8764, 0.3116], ["Ge", 0.0014, 0.9986, 0.2661], ["Ge", 0.2486, 0.2514, 0.2661], ["Ge", 0.0014, 0.4986, 0.2661], ["Ge", 0.2486, 0.7514, 0.2661], ["Ge", 0.5014, 0.9986, 0.2661], ["Ge", 0.7486, 0.2514, 0.2661], ["Ge", 0.5014, 0.4986, 0.2661], ["Ge", 0.7486, 0.7514, 0.2661], ["Ge", 0.3736, 0.1236, 0.2216], ["Ge", 0.3736, 0.6236, 0.2216], ["Ge", 0.8736, 0.1236, 0.2216], ["Ge", 0.8736, 0.6236, 0.2216], ["Si", 0.1264, 0.3764, 0.2216], ["Si", 0.1264, 0.8764, 0.2216], ["Si", 0.6264, 0.3764, 0.2216], ["Si", 0.6264, 0.8764, 0.2216], ["Si", 0.2486, 0.9986, 0.1781], ["Si", 0.2486, 0.4986, 0.1781], ["Si", 0.7486, 0.9986, 0.1781], ["Si", 0.7486, 0.4986, 0.1781], ["Ge", 0.0014, 0.2514, 0.1781], ["Ge", 0.0014, 0.7514, 0.1781], ["Ge", 0.5014, 0.2514, 0.1781], ["Ge", 0.5014, 0.7514, 0.1781], ["Ge", 0.1264, 0.1236, 0.1336], ["Ge", 0.3736, 0.3764, 0.1336], ["Ge", 0.1264, 0.6236, 0.1336], ["Ge", 0.3736, 0.8764, 0.1336], ["Ge", 0.6264, 0.1236, 0.1336], ["Ge", 0.8736, 0.3764, 0.1336], ["Ge", 0.6264, 0.6236, 0.1336], ["Ge", 0.8736, 0.8764, 0.1336], ["Ge", 0.0168, 0.9901, 0.0877], ["Ge", 0.257, 0.243, 0.0885], ["Ge", 0.0078, 0.4993, 0.0872], ["Ge", 0.2464, 0.7526, 0.0831], ["Ge", 0.5026, 0.9995, 0.0882], ["Ge", 0.7552, 0.2474, 0.089], ["Ge", 0.506, 0.4946, 0.0885], ["Ge", 0.7502, 0.7531, 0.0905], ["Ge", 0.3595, 0.0973, 0.042], ["Ge", 0.3766, 0.6156, 0.0433], ["Ge", 0.8922, 0.1241, 0.0487], ["Ge", 0.8824, 0.6363, 0.0471], ["Si", 0.1432, 0.3779, 0.0456], ["Si", 0.13, 0.8817, 0.0318], ["Si", 0.6385, 0.3732, 0.0451], ["Si", 0.6413, 0.887, 0.0458], ["Si", 0.1817, 0.0151, 0.97], ["Si", 0.2964, 0.4533, 0.0001], ["Si", 0.8062, 0.9731, 0.0073], ["Si", 0.746, 0.5245, 0.0074], ["Ge", 0.0303, 0.2421, 0.0032], ["Ge", 0.9407, 0.7987, 0.9969], ["Ge", 0.4981, 0.2396, 0.0098], ["Ge", 0.5323, 0.7343, 0.0091], ["O", 0.4131, 0.9495, 0.8701], ["O", 0.3797, 0.3538, 0.7549], ["O", 0.2666, 0.5033, 0.6163], ["O", 0.3091, 0.0182, 0.9444], ["O", 0.2672, 0.2725, 0.4979], ["O", 0.832, 0.4934, 0.9676], ["O", 0.5578, 0.3031, 0.9006], ["O", 0.8215, 0.7705, 0.8617], ["O", 0.4125, 0.1363, 0.7766], ["O", 0.0414, 0.8609, 0.7499], ["O", 0.0469, 0.3693, 0.8286], ["Si", 0.3076, 0.4748, 0.7504], ["Si", 0.5047, 0.2998, 0.5954], ["O", 0.7573, 0.3612, 0.6726], ["O", 0.844, 0.9045, 0.6943], ["Si", 0.5411, 0.5188, 0.6494], ["O", 0.5951, 0.2758, 0.7444], ["Si", 0.2746, 0.1217, 0.7654], ["O", 0.9233, 0.0005, 0.8907], ["O", 0.7383, 0.1703, 0.4887], ["O", 0.7549, 0.2974, 0.9432], ["O", 0.7471, 0.4626, 0.7594], ["O", 0.8775, 0.3683, 0.465], ["Si", 0.0641, 0.9424, 0.8852], ["O", 0.0987, 0.4903, 0.6694], ["Si", 0.8688, 0.3817, 0.9371], ["O", 0.2532, 0.4922, 0.9534], ["Si", 0.0227, 0.6081, 0.6581], ["Si", 0.1724, 0.0465, 0.5898], ["O", 0.1904, 0.7065, 0.8204], ["O", 0.8367, 0.1362, 0.7095], ["O", 0.6057, 0.6462, 0.4671], ["Si", 0.4825, 0.8445, 0.8448], ["Si", 0.8213, 0.091, 0.5211], ["O", 0.103, 0.7994, 0.8911], ["O", 0.4442, 0.1144, 0.5028], ["O", 0.4343, 0.4416, 0.4813], ["O", 0.3517, 0.4054, 0.8812], ["O", 0.3979, 0.3544, 0.9914], ["O", 0.2009, 0.8825, 0.6841], ["Si", 0.6463, 0.2177, 0.9262], ["Si", 0.8549, 0.4071, 0.6398], ["O", 0.8918, 0.0628, 0.6328], ["O", 0.2364, 0.3069, 0.6626], ["O", 0.2735, 0.0852, 0.5566], ["O", 0.0502, 0.7015, 0.6961], ["O", 0.576, 0.5044, 0.6973], ["O", 0.3421, 0.885, 0.4708], ["O", 0.8115, 0.8749, 0.7854], ["O", 0.2024, 0.4966, 0.5277], ["O", 0.4534, 0.9778, 0.6595], ["Si", 0.3589, 0.6077, 0.6004], ["O", 0.6123, 0.3497, 0.5667], ["Si", 0.6257, 0.908, 0.5446], ["Si", 0.3373, 0.5198, 0.9119], ["O", 0.3906, 0.2969, 0.5596], ["O", 0.4706, 0.5562, 0.9277], ["O", 0.9818, 0.302, 0.7509], ["Si", 0.3041, 0.7083, 0.7893], ["O", 0.5633, 0.919, 0.4986], ["O", 0.5024, 0.7745, 0.9564], ["Al", 0.8739, 0.8197, 0.7394], ["O", 0.2165, 0.6593, 0.47], ["Si", 0.9702, 0.4781, 0.8502], ["Si", 0.6944, 0.4674, 0.5751], ["Si", 0.5407, 0.6807, 0.9192], ["O", 0.8914, 0.4215, 0.8888], ["O", 0.9483, 0.2943, 0.6318], ["O", 0.4782, 0.3904, 0.6335], ["Si", 0.0936, 0.339, 0.7816], ["Si", 0.1398, 0.7947, 0.7173], ["O", 0.7893, 0.7453, 0.4872], ["O", 0.7279, 0.89, 0.9217], ["O", 0.421, 0.5538, 0.5588], ["O", 0.7005, 0.6681, 0.8021], ["O", 0.6393, 0.763, 0.5493], ["Si", 0.9609, 0.1703, 0.7313], ["Si", 0.7987, 0.5828, 0.7776], ["Si", 0.935, 0.1733, 0.6038], ["Si", 0.7379, 0.7995, 0.8195], ["O", 0.9323, 0.0276, 0.496], ["O", 0.7076, 0.5437, 0.5318], ["Al", 0.6721, 0.3955, 0.7187], ["O", 0.5717, 0.1675, 0.9669], ["O", 0.9851, 0.3148, 0.956], ["Si", 0.1338, 0.608, 0.508], ["Si", 0.1462, 0.7621, 0.5857], ["O", 0.8223, 0.423, 0.5896], ["Si", 0.4823, 0.268, 0.7742], ["O", 0.2733, 0.6328, 0.891], ["O", 0.7488, 0.9816, 0.5422], ["O", 0.6841, 0.6624, 0.9174], ["O", 0.0389, 0.9261, 0.8318], ["Si", 0.6852, 0.6734, 0.513], ["O", 0.6446, 0.5443, 0.6143], ["Si", 0.4407, 0.2942, 0.8712], ["Si", 0.1914, 0.1795, 0.6756], ["O", 0.1506, 0.1492, 0.9864], ["Si", 0.7889, 0.7613, 0.9114], ["O", 0.6747, 0.0389, 0.6568], ["O", 0.9, 0.7439, 0.9445], ["O", 0.4035, 0.8028, 0.8041], ["O", 0.0786, 0.9599, 0.9414], ["Si", 0.1516, 0.6812, 0.869], ["O", 0.449, 0.6279, 0.6397], ["O", 0.1223, 0.1274, 0.4601], ["O", 0.8595, 0.1777, 0.56], ["O", 0.0584, 0.5726, 0.8724], ["O", 0.1847, 0.0285, 0.8755], ["O", 0.4945, 0.3017, 0.8239], ["O", 0.4926, 0.7296, 0.875], ["O", 0.5175, 0.1659, 0.6123], ["O", 0.1682, 0.4502, 0.7628], ["Si", 0.3433, 0.1832, 0.5284], ["Al", 0.3487, 0.4464, 0.5274], ["Si", 0.7991, 0.0147, 0.9148], ["O", 0.5587, 0.9509, 0.587], ["O", 0.895, 0.5433, 0.8145], ["O", 0.0626, 0.1575, 0.6937], ["O", 0.0062, 0.5656, 0.489], ["O", 0.896, 0.5434, 0.6531], ["O", 0.1872, 0.2264, 0.7807], ["O", 0.3601, 0.5768, 0.7812], ["O", 0.8146, 0.0548, 0.9648], ["O", 0.3689, 0.1731, 0.8818], ["Si", 0.0689, 0.9686, 0.7862], ["O", 0.2848, 0.7307, 0.5942], ["Si", 0.3196, 0.0407, 0.8922], ["O", 0.1077, 0.7214, 0.5387], ["O", 0.6177, 0.8767, 0.8315], ["Si", 0.2333, 0.4526, 0.662], ["O", 0.0682, 0.1408, 0.5872], ["O", 0.249, 0.7426, 0.7436], ["Si", 0.5544, 0.0329, 0.6294], ["O", 0.2116, 0.9978, 0.7781], ["O", 0.6373, 0.6155, 0.9998], ["O", 0.9899, 0.078, 0.769], ["O", 0.8607, 0.6674, 0.7426], ["Al", 0.3117, 0.9809, 0.6751], ["O", 0.311, 0.5069, 0.7003], ["O", 0.1384, 0.9082, 0.5892], ["O", 0.0599, 0.6879, 0.6171], ["O", 0.2818, 0.1129, 0.7108], ["O", 0.2297, 0.0798, 0.6383], ["Si", 0.8103, 0.0306, 0.6742], ["O", 0.7049, 0.1131, 0.897]]}, "structure_after_r2scan": {"lattice_angstrom": [[11.229, 0.0, 0.0], [0.0, 11.229, 0.0], [0.0, 0.0, 31.528]], "sites_fractional": [["Ge", 0.9955, 0.0337, 0.4446], ["Ge", 0.2166, 0.2368, 0.4428], ["Ge", 0.9593, 0.4767, 0.4435], ["Ge", 0.253, 0.7759, 0.438], ["Ge", 0.438, 0.9907, 0.4654], ["Ge", 0.7617, 0.2602, 0.4424], ["Ge", 0.4972, 0.519, 0.4422], ["Ge", 0.72, 0.7401, 0.4352], ["Ge", 0.3676, 0.1193, 0.404], ["Ge", 0.3739, 0.6398, 0.3962], ["Ge", 0.8661, 0.1305, 0.3944], ["Ge", 0.8596, 0.616, 0.3964], ["Si", 0.1192, 0.3872, 0.4015], ["Si", 0.1069, 0.8847, 0.4013], ["Si", 0.62, 0.379, 0.4028], ["Si", 0.6091, 0.8981, 0.4023], ["Si", 0.2428, 0.9975, 0.3576], ["Si", 0.2492, 0.5027, 0.3571], ["Si", 0.7446, 0.9954, 0.3557], ["Si", 0.7403, 0.4909, 0.3545], ["Ge", 0.0046, 0.2557, 0.3555], ["Ge", 0.9959, 0.749, 0.357], ["Ge", 0.4982, 0.2475, 0.3591], ["Ge", 0.5097, 0.7596, 0.3552], ["Ge", 0.1264, 0.1236, 0.3116], ["Ge", 0.3736, 0.3764, 0.3116], ["Ge", 0.1264, 0.6236, 0.3116], ["Ge", 0.3736, 0.8764, 0.3116], ["Ge", 0.6264, 0.1236, 0.3116], ["Ge", 0.8736, 0.3764, 0.3116], ["Ge", 0.6264, 0.6236, 0.3116], ["Ge", 0.8736, 0.8764, 0.3116], ["Ge", 0.0014, 0.9986, 0.2661], ["Ge", 0.2486, 0.2514, 0.2661], ["Ge", 0.0014, 0.4986, 0.2661], ["Ge", 0.2486, 0.7514, 0.2661], ["Ge", 0.5014, 0.9986, 0.2661], ["Ge", 0.7486, 0.2514, 0.2661], ["Ge", 0.5014, 0.4986, 0.2661], ["Ge", 0.7486, 0.7514, 0.2661], ["Ge", 0.3736, 0.1236, 0.2216], ["Ge", 0.3736, 0.6236, 0.2216], ["Ge", 0.8736, 0.1236, 0.2216], ["Ge", 0.8736, 0.6236, 0.2216], ["Si", 0.1264, 0.3764, 0.2216], ["Si", 0.1264, 0.8764, 0.2216], ["Si", 0.6264, 0.3764, 0.2216], ["Si", 0.6264, 0.8764, 0.2216], ["Si", 0.2486, 0.9986, 0.1781], ["Si", 0.2486, 0.4986, 0.1781], ["Si", 0.7486, 0.9986, 0.1781], ["Si", 0.7486, 0.4986, 0.1781], ["Ge", 0.0014, 0.2514, 0.1781], ["Ge", 0.0014, 0.7514, 0.1781], ["Ge", 0.5014, 0.2514, 0.1781], ["Ge", 0.5014, 0.7514, 0.1781], ["Ge", 0.1264, 0.1236, 0.1336], ["Ge", 0.3736, 0.3764, 0.1336], ["Ge", 0.1264, 0.6236, 0.1336], ["Ge", 0.3736, 0.8764, 0.1336], ["Ge", 0.6264, 0.1236, 0.1336], ["Ge", 0.8736, 0.3764, 0.1336], ["Ge", 0.6264, 0.6236, 0.1336], ["Ge", 0.8736, 0.8764, 0.1336], ["Ge", 0.0141, 0.9912, 0.0876], ["Ge", 0.2488, 0.2466, 0.0886], ["Ge", 0.0046, 0.5011, 0.0873], ["Ge", 0.2449, 0.752, 0.0834], ["Ge", 0.5022, 0.9955, 0.0883], ["Ge", 0.7526, 0.2475, 0.0892], ["Ge", 0.5038, 0.4944, 0.0884], ["Ge", 0.7498, 0.7525, 0.09], ["Ge", 0.3604, 0.1044, 0.045], ["Ge", 0.3717, 0.6133, 0.043], ["Ge", 0.8852, 0.1223, 0.0482], ["Ge", 0.8773, 0.6323, 0.0455], ["Si", 0.1321, 0.376, 0.0442], ["Si", 0.1263, 0.8797, 0.0322], ["Si", 0.6336, 0.3707, 0.045], ["Si", 0.636, 0.8821, 0.0442], ["Si", 0.1639, 0.0078, 0.9682], ["Si", 0.2862, 0.4532, 0.0008], ["Si", 0.7981, 0.9718, 0.007], ["Si", 0.739, 0.521, 0.0069], ["Ge", 0.0187, 0.2384, 0.0017], ["Ge", 0.9301, 0.7966, 0.9955], ["Ge", 0.4904, 0.2427, 0.0085], ["Ge", 0.5264, 0.7287, 0.0084], ["O", 0.387, 0.9424, 0.8666], ["O", 0.3499, 0.3433, 0.7492], ["O", 0.2489, 0.4916, 0.6126], ["O", 0.2893, 0.0114, 0.9417], ["O", 0.2538, 0.2755, 0.497], ["O", 0.8233, 0.4859, 0.967], ["O", 0.536, 0.2933, 0.8959], ["O", 0.8, 0.7672, 0.8605], ["O", 0.3863, 0.1296, 0.7745], ["O", 0.0169, 0.8492, 0.7482], ["O", 0.0246, 0.3623, 0.8264], ["Si", 0.2785, 0.4656, 0.7467], ["Si", 0.4833, 0.294, 0.5958], ["O", 0.7285, 0.3562, 0.6713], ["O", 0.8204, 0.896, 0.6927], ["Si", 0.5178, 0.5143, 0.6492], ["O", 0.5683, 0.2716, 0.7433], ["Si", 0.2485, 0.1128, 0.7635], ["O", 0.9021, 0.9928, 0.8896], ["O", 0.7242, 0.1629, 0.485], ["O", 0.7302, 0.298, 0.9409], ["O", 0.7236, 0.4569, 0.7582], ["O", 0.8716, 0.3578, 0.4632], ["Si", 0.0414, 0.9348, 0.8837], ["O", 0.0729, 0.4778, 0.6617], ["Si", 0.8506, 0.3735, 0.9357], ["O", 0.2364, 0.4923, 0.9548], ["Si", 0.9985, 0.5992, 0.6557], ["Si", 0.1463, 0.0409, 0.5883], ["O", 0.1679, 0.6978, 0.8187], ["O", 0.8103, 0.1283, 0.7074], ["O", 0.5945, 0.6442, 0.4654], ["Si", 0.4591, 0.836, 0.8432], ["Si", 0.8059, 0.0861, 0.5184], ["O", 0.0811, 0.7921, 0.8894], ["O", 0.4218, 0.1105, 0.5039], ["O", 0.4249, 0.4379, 0.4804], ["O", 0.3264, 0.3977, 0.8825], ["O", 0.3868, 0.3543, 0.9908], ["O", 0.172, 0.8732, 0.6816], ["Si", 0.6255, 0.2142, 0.9235], ["Si", 0.8289, 0.4009, 0.6394], ["O", 0.8598, 0.0543, 0.6306], ["O", 0.2131, 0.2971, 0.6601], ["O", 0.2443, 0.0855, 0.5548], ["O", 0.0333, 0.6845, 0.6951], ["O", 0.5508, 0.5019, 0.6974], ["O", 0.3236, 0.8808, 0.4719], ["O", 0.7866, 0.8692, 0.7839], ["O", 0.191, 0.4972, 0.5246], ["O", 0.4233, 0.9654, 0.6545], ["Si", 0.338, 0.6004, 0.5986], ["O", 0.5913, 0.3434, 0.567], ["Si", 0.6097, 0.9055, 0.5418], ["Si", 0.3165, 0.515, 0.9119], ["O", 0.3705, 0.2933, 0.5598], ["O", 0.4509, 0.5506, 0.9266], ["O", 0.9539, 0.2914, 0.7495], ["Si", 0.2812, 0.6984, 0.7875], ["O", 0.5483, 0.9186, 0.4957], ["O", 0.4872, 0.7675, 0.9561], ["Al", 0.8492, 0.8129, 0.7383], ["O", 0.1855, 0.6567, 0.465], ["Si", 0.9485, 0.4703, 0.8487], ["Si", 0.6715, 0.4627, 0.5749], ["Si", 0.5214, 0.6748, 0.9183], ["O", 0.8722, 0.4123, 0.8874], ["O", 0.9187, 0.2855, 0.6312], ["O", 0.4569, 0.3847, 0.6337], ["Si", 0.0669, 0.3301, 0.7792], ["Si", 0.1163, 0.7842, 0.7158], ["O", 0.7787, 0.7364, 0.4881], ["O", 0.7055, 0.8855, 0.9206], ["O", 0.4049, 0.5503, 0.5574], ["O", 0.6781, 0.662, 0.8013], ["O", 0.6193, 0.7604, 0.547], ["Si", 0.9351, 0.1606, 0.7291], ["Si", 0.7758, 0.5763, 0.7768], ["Si", 0.9064, 0.1658, 0.6028], ["Si", 0.715, 0.7937, 0.8186], ["O", 0.9227, 0.0287, 0.4948], ["O", 0.6839, 0.5381, 0.5313], ["Al", 0.6457, 0.3909, 0.7181], ["O", 0.5516, 0.1656, 0.9645], ["O", 0.9638, 0.2992, 0.9537], ["Si", 0.1152, 0.6046, 0.506], ["Si", 0.1225, 0.7556, 0.5843], ["O", 0.8005, 0.4202, 0.5888], ["Si", 0.4526, 0.263, 0.7716], ["O", 0.251, 0.6253, 0.8898], ["O", 0.7356, 0.9732, 0.538], ["O", 0.6646, 0.6566, 0.9152], ["O", 0.0147, 0.9177, 0.8301], ["Si", 0.6692, 0.6685, 0.5124], ["O", 0.6217, 0.5391, 0.6141], ["Si", 0.4141, 0.2887, 0.8691], ["Si", 0.1666, 0.171, 0.6739], ["O", 0.1365, 0.1421, 0.9852], ["Si", 0.768, 0.7574, 0.9103], ["O", 0.6453, 0.0267, 0.6573], ["O", 0.8779, 0.7411, 0.944], ["O", 0.3834, 0.7895, 0.8024], ["O", 0.0581, 0.9528, 0.9406], ["Si", 0.1298, 0.6735, 0.8675], ["O", 0.4252, 0.6219, 0.6386], ["O", 0.117, 0.1243, 0.459], ["O", 0.8349, 0.1733, 0.5582], ["O", 0.0364, 0.5653, 0.8707], ["O", 0.16, 0.0223, 0.8739], ["O", 0.457, 0.3038, 0.8207], ["O", 0.4694, 0.7246, 0.8747], ["O", 0.4935, 0.16, 0.6125], ["O", 0.1391, 0.4401, 0.7585], ["Si", 0.3212, 0.1816, 0.5287], ["Al", 0.3345, 0.4419, 0.5256], ["Si", 0.7785, 0.009, 0.914], ["O", 0.5424, 0.9518, 0.5836], ["O", 0.8721, 0.536, 0.8134], ["O", 0.0369, 0.1505, 0.6913], ["O", 0.987, 0.5547, 0.4903], ["O", 0.8698, 0.5372, 0.6532], ["O", 0.1601, 0.2171, 0.7783], ["O", 0.3318, 0.5653, 0.7783], ["O", 0.798, 0.0496, 0.9636], ["O", 0.3435, 0.1663, 0.8786], ["Si", 0.0444, 0.958, 0.7842], ["O", 0.2601, 0.7214, 0.5933], ["Si", 0.296, 0.0339, 0.8897], ["O", 0.0884, 0.7172, 0.5367], ["O", 0.594, 0.8697, 0.8302], ["Si", 0.2093, 0.4427, 0.658], ["O", 0.0399, 0.1323, 0.587], ["O", 0.2285, 0.7394, 0.7421], ["Si", 0.5291, 0.0247, 0.6277], ["O", 0.1869, 0.9882, 0.7761], ["O", 0.631, 0.6111, 0.9973], ["O", 0.9651, 0.0655, 0.7658], ["O", 0.8376, 0.6608, 0.7416], ["Al", 0.2844, 0.9704, 0.6732], ["O", 0.2807, 0.5019, 0.6968], ["O", 0.1164, 0.9018, 0.587], ["O", 0.0324, 0.6837, 0.6152], ["O", 0.2558, 0.1027, 0.7089], ["O", 0.2041, 0.0714, 0.6366], ["Si", 0.7827, 0.0215, 0.6729], ["O", 0.6867, 0.1084, 0.8958]]}, "definitions": "The barrier for holes is the channel's valence edge less the insulator's, and that for electrons is the insulator's conduction edge less the channel's. By our own rule, the glass's valence edge passes over one filled level for every 20 anions, which in oxides usually puts it 0.2 to 0.7 eV under the highest, and with nitrogen can put it further. Its conduction edge passes over up to as many empty levels that are spread over fewer than ten atoms.", "run_times": ["r²SCAN and HSE06 on the channel's crystal in our DFT code (8 atoms): 227 s on 16 vCPUs (AMD EPYC).", "melt, quench and vibrations of the glass with PET-MAD, 6 runs (118 atoms): 2,426 to 2,746 s each on 4 vCPUs (AMD EPYC).", "r²SCAN relaxation of the glass in our DFT code, 6 runs (118 atoms): 82 to 181 s each on 16 vCPUs (AMD EPYC, Intel Xeon).", "levels of the glass in our DFT code, once with HSE06 and twice with dielectric-dependent PBE0, 6 runs (118 atoms): 219 to 574 s each on 16 vCPUs (AMD EPYC, Intel Xeon).", "melt and quench of the insulator on the channel with PET-MAD, 10 runs (234 atoms): 566 to 1,296 s each on 16 vCPUs (AMD EPYC, Intel Xeon).", "r²SCAN relaxation of the stack in our DFT code, 10 runs (234 atoms): 288 to 669 s each on 16 vCPUs (AMD EPYC, Intel Xeon)."]}